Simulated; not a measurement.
{"formula": "Co2Cr3O12", "space_group": "Pbcn", "property": "band gap", "method": {"name": "HSE06, without phonons or spin–orbit coupling", "program": "dft", "known_error": "In our tests on 44 magnetic insulators of 3d metals, HSE06 missed the measured gap, mostly an edge of absorption, by 0.7 eV on average, and was usually too wide."}, "notes": ["Coordinates of k are in the reciprocal axes of the conventional cell.", "The remaining notes are on the crystal's structure and ground state.", "r²SCAN+U can choose the wrong magnetic order, or give one to a crystal that really has none."], "caution": "The crystal's structure or ground state is in some doubt; see the notes after the results.", "values": {"band_gap_eV": 2.22, "gap_type": "indirect", "valence_top_at": "Γ", "conduction_bottom_at": "zone-boundary point k = (0.5, 0.5, 0)", "least_direct_gap_eV": 2.33, "least_direct_gap_at": "zone-boundary point k = (0, 0.5, 0)", "sizes_of_the_largest_moments_within_atomic_spheres_μB": {"Co": 3.03, "O": 0.17}}, "structure": {"cell": {"a": 12.26, "b": 8.902, "c": 8.908}, "sites": [["Co", "8d", 0.1213, 0.2492, 0.04], ["Cr", "4c", 0, 0.5174, 0.25], ["Cr", "8d", 0.1473, 0.0906, 0.3817], ["O", "8d", 0.0262, 0.1572, 0.4112], ["O", "8d", 0.0523, 0.3797, 0.8814], ["O", "8d", 0.0964, 0.4071, 0.1806], ["O", "8d", 0.1463, 0.0973, 0.903], ["O", "8d", 0.1856, 0.1286, 0.2108], ["O", "8d", 0.2318, 0.1633, 0.5022]], "relaxed_in": "r²SCAN+U (U = 2.3 eV on Co and 1 eV on Cr)", "starting_structure": "a calculated one from the Alexandria database"}, "ground_state": {"method": "r²SCAN+U", "program": "dft", "energy_above_hull_meV_per_atom": 64, "band_gap_eV": 1.25, "magnetic_order": "antiferromagnetic", "kind_of_order_is_decided_in_this_method": false}, "notes_on_the_results": {"notes": ["The remaining notes are on the crystal's structure and ground state.", "The magnetic order is undecided, since the lowest states are too close to rank with confidence.", "The gap depends on the order: in r²SCAN+U and on the same k-points, another state, with a net moment of 8.0 μB per formula unit, has a gap that is 0.07 eV narrower."]}, "run_times": {"this_property": ["HSE06 single point with band energies (68 atoms, 4 k-points, bands at 5 k-points, spin-polarised): 2.5 min on 32 vCPUs (Intel Xeon)."]}}